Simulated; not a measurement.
{"formula": "Bi2(SeO3)2(SeO4)", "space_group": "C2/c", "property": "lattice thermal conductivity", "of": {"temperature_K": 600}, "method": {"name": "the phonons' Boltzmann equation by relaxation times, with three-phonon and isotope scattering, and wave-like tunnelling between branches, on forces from r²SCAN", "program": "The DFT code and phono3py 4.13, with our own scripts for the force constants", "known_error": "In our tests near 300 K, some in PBEsol, crystals that were too anharmonic for this method or had imaginary modes came out at 0.3 to 4 times the measured value."}, "notes": ["Wavevectors q are in the reciprocal axes of the conventional cell.", "The vibrations are calculated without spin–orbit coupling, which can shift them with such heavy atoms.", "The remaining notes are on the crystal's structure and ground state.", "With spin–orbit coupling a gap in r²SCAN is usually too narrow, so it needn't be nearer the real one than the gap without."], "caution": "Some of these results are doubtful; see the notes after them.", "values": {"conductivity_W_per_m_K": null}, "structure": {"cell": {"a": 15.994, "b": 7.568, "c": 8.089, "beta": 112.99}, "sites": [["Bi", "8f", 0.18, 0.1536, 0.1505], ["Se", "4e", 0, 0.8911, 0.25], ["Se", "8f", 0.1261, 0.4271, 0.4675], ["O", "8f", 0.0196, 0.2282, 0.9318], ["O", "8f", 0.0927, 0.0121, 0.305], ["O", "8f", 0.1294, 0.3747, 0.2654], ["O", "8f", 0.1914, 0.2711, 0.6112], ["O", "8f", 0.2053, 0.3995, 0.0185]], "relaxed_in": "r²SCAN", "starting_structure": "a measured one from the Crystallography Open Database"}, "ground_state": {"method": "r²SCAN", "program": "dft", "energy_above_hull_meV_per_atom": 0, "magnetic_order": "none"}, "notes_on_the_results": {"notes": ["The conductivity isn't settled, since the fitted force constants give imaginary phonons, among them one of 9i cm⁻¹ at q = (0, 3/7, 0) (in the Brillouin zone of C2/c), with 44% of its kinetic energy on Bi, 38% on O and 19% on Se, which may be the fit's error or a real instability.", "With the imaginary modes simply left out, phono3py gives 0.72 W/(m K) at 600 K, as a mean over directions, with principal values from 0.56 to 0.96. That is by relaxation times and tunnelling, and without four-phonon scattering. It may be far off, and counts as no value. In our test in DFT, five real crystals with modes of up to 110i cm⁻¹ came out at 0.3 to 1.9 times their measured conductivities.", "A separate calculation of its harmonic spectrum, by frozen waves, found no imaginary mode at its own wavevectors.", "The remaining notes are on the crystal's structure and ground state.", "The ground state's band edges weren't searched for again with spin–orbit coupling, so its gap with that may be too wide.", "Without spin–orbit coupling, a wide gap in r²SCAN of an oxide of Bi is typically within about 10% of the measured edge of absorption."]}, "run_times": {"this_property": ["Drawing of randomly displaced supercells: 4 s on 4 vCPUs (AMD EPYC).", "r²SCAN single point, 74 runs: from 9 s (90 atoms, 4 k-points) to 44 s (150 atoms, 4 k-points) on 16 vCPUs, summing to 26 min.", "r²SCAN DFPT permittivity and Born charges with their ground state (30 atoms, 3×3×3 k-mesh, 3×3×3 k-mesh for the density and further k-points of its own for the field's response): 26 s on 16 vCPUs (AMD EPYC).", "phono3py, harmonic phonons, after a fit of force constants to given forces (30 atoms, 210 q-points): 5.4 min on 16 vCPUs (AMD EPYC).", "phono3py, phonon Boltzmann transport by relaxation times with three-phonon scattering, after a fit of force constants to given forces (30 atoms, 210 q-points): 9.5 min on 16 vCPUs (AMD EPYC).", "Together these used 11 vCPU-hours."]}}